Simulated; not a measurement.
{"formula": "Ga4NbO8", "space_group": "C2/m", "property": "band gap and magnetic moments under pressure", "method": {"name": "r²SCAN, from cells of slightly less and more volume with the shape and atoms relaxed, at 0 K", "program": "dft", "known_error": "In our tests of r²SCAN on nine mostly stiff crystals without moments, the gap's dE/d ln V was on average 1.0 eV from the measured one and its dE/dP 7 meV per GPa, though a soft crystal's error per GPa can be many times that, and those tests say nothing of a magnet's slopes."}, "notes": ["The remaining notes are on the crystal's structure and ground state.", "r²SCAN can choose the wrong magnetic order, or give one to a crystal that really has none."], "caution": "Some of these results are doubtful; see the notes after them.", "values": {"gap_slope_with_pressure_meV_per_GPa": -6.2, "gap_slope_with_log_volume_eV": 0.97, "least_direct_gap_slope_with_log_volume_eV": -0.63, "log_moment_slope_with_log_volume": null, "hydrostatic_bulk_modulus_GPa": 156}, "structure": {"cell": {"a": 12.413, "b": 3.01, "c": 9.788, "beta": 125.24}, "sites": [["Ga", "4i", 0.2364, 0, 0.6282], ["Ga", "4i", 0.4603, 0, 0.2903], ["Nb", "2a", 0, 0, 0], ["O", "4i", 0.1057, 0, 0.6777], ["O", "4i", 0.1705, 0, 0.2242], ["O", "4i", 0.3551, 0, 0.5445], ["O", "4i", 0.4372, 0, 0.0889]], "relaxed_in": "r²SCAN", "starting_structure": "a calculated one, made by putting other elements into a structure from the Materials Project or the Crystallography Open Database and relaxing it with the learned potential PET-OMat"}, "ground_state": {"method": "r²SCAN", "program": "dft", "energy_above_hull_meV_per_atom": 32, "band_gap_eV": 0.33, "magnetic_order": "antiferromagnetic"}, "notes_on_the_results": {"notes": ["With 1% less and more volume (steps of 0.01 in ln V), and the shape and atoms relaxed, in the same magnetic order, the pressure changes by +1.58 and −1.54 GPa, which is a bulk modulus of 156 GPa. Each 1% of volume changes a by 0.52%, b by 0.22% and c by 0.15%, and the angles too.", "The r²SCAN gap changes by −10 meV when squeezed and by +9 meV when stretched, so dE/d ln V is 0.97 eV and dE/dP is −6.2 meV per GPa.", "The least direct gap changes by +6 meV when squeezed and by −7 meV when stretched, so its dE/d ln V is −0.63 eV and its dE/dP is 4.0 meV per GPa.", "The moments are too weak for a slope, at 0.045 μB per atom. From the squeezed cell to the stretched one, the integral of the spin density's size is 0.044, 0.045 and 0.046 μB per atom.", "A slope of under 1 eV in the volume is within the method's error, so even its sign is unsure.", "The remaining notes are on the crystal's structure and ground state.", "In r²SCAN, a gap as narrow as this crystal's is often half the real one, or less."]}, "run_times": {"this_property": ["r²SCAN relaxation in a fixed cell, 9 runs (26 atoms, 140 k-points, spin-polarised): from 51 s (2 steps) to 95 s (5 steps) on 16 vCPUs (AMD EPYC), summing to 11 min.", "r²SCAN single point with band energies, 3 runs (26 atoms, 140 k-points, bands at 98 k-points, spin-polarised): 41 to 45 s each on 16 vCPUs (AMD EPYC), summing to 2.2 min.", "Together these used 3.4 vCPU-hours."]}}